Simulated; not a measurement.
{"formula": "Rb2KThF8", "space_group": "I-4m2", "property": "effective masses", "method": {"name": "r²SCAN without spin–orbit coupling or phonons, as the bare bands' conductivity masses, averaged over each edge's carriers at 300 K", "program": "The DFT code and BoltzTraP2 26.3.1", "known_error": "Our tests don't cover masses that fail their checks, or that are from a gap under 0.1 eV."}, "notes": ["Carrier masses, by BoltzTraP2 on the DFT code's bands in r²SCAN without spin–orbit coupling, whose gap is 0.07 eV. They are averaged over the carriers in all of a band edge's valleys at 300 K, with one relaxation time. Below, k is in the reciprocal axes of the conventional cell. The figures in these notes are only a guide, and aren't given as values.", "In reality an actinide's 5f bands are much changed by spin–orbit coupling and by correlation, which are left out, so the figures for any edge that is made of them are only a rough guide.", "The remaining notes are on the crystal's structure and ground state.", "By the formula's charges, its anions' p bands have holes, which r²SCAN tends to spread too far. A real crystal would probably trap those, on single anions or between two, and so have a wider gap.", "r²SCAN can choose the wrong magnetic order, or give one to a crystal that really has none."], "caution": "Some of these results are doubtful; see the notes after them.", "structure": {"cell": {"a": 6.288, "c": 11.934}, "sites": [["Rb", "2a", 0, 0, 0], ["Rb", "2c", 0, 0.5, 0.25], ["K", "2b", 0, 0, 0.5], ["Th", "2d", 0, 0.5, 0.75], ["F", "16j", 0.2113, 0.2797, 0.6387]], "relaxed_in": "r²SCAN", "starting_structure": "a calculated one from the Alexandria database"}, "values": {"electron_mass_mₑ": null, "hole_mass_mₑ": null}, "ground_state": {"method": "r²SCAN", "program": "dft", "energy_above_hull_meV_per_atom": 74, "magnetic_order": "ferromagnetic", "kind_of_order_is_decided_in_this_method": false}, "notes_on_the_results": {"notes": ["Electrons, whose edge lies at the zone-boundary point k = (0, 0, 1): 24.9 mₑ in the ab plane and 10.6 along c, with a harmonic mean of 17.2. Their density-of-states mass, that of one band with both spins which would hold as many carriers as all their valleys do, is 7.16 mₑ. At the edge's own wavevector, the next band of its spin lies 7.96 eV higher. Among the states within 0.1 eV of the edge, that vertical distance falls to about 7.65 eV. The other spin's edge lies about 7.52 eV higher.", "Holes, whose edge lies at the zone-boundary point k = (0, 0, 1): 22.3 mₑ in the ab plane and 23.8 along c, with a harmonic mean of 22.8. Their density-of-states mass, that of one band with both spins which would hold as many carriers as all their valleys do, is 19.5 mₑ. Three bands of one spin meet at the edge, to within 5 meV. The other spin's edge lies about 0.16 eV lower.", "With a gap under 0.1 eV the masses are unsure, since a slight error in the levels could close it, or change a light mass greatly.", "The remaining notes are on the crystal's structure and ground state.", "The magnetic order is undecided, since a rougher run with opposed spins, which are slight within the atomic spheres, ended near or below parallel spins and wasn't followed up."]}, "run_times": {"this_property": ["r²SCAN single point with band energies, 4 runs (12 atoms, 432 k-points, spin-polarised): from 43 s (bands at 30 k-points) to 73 s (bands at 320 k-points) on 16 vCPUs (Intel Xeon), summing to 3.8 min.", "BoltzTraP2, band interpolation and Boltzmann transport (12 atoms, 17 bands, 149 irreducible k-points): 9 s on 4 vCPUs (AMD EPYC).", "Together these used 61 vCPU-minutes."]}}